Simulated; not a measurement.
{"formula": "SrVO3", "space_group": "I4/mcm", "property": "electronic permittivity and Born charges", "method": {"name": "HSE06 perturbation theory, with the ions held, on the structure from r²SCAN+U (U = 1 eV on V), in its magnetic order and averaged over that order's domains", "program": "dft", "known_error": "In our tests of HSE06 on 15 magnetic insulators, beside four in which it gave no value or didn't finish, the electronic permittivity was typically 6% from the measured one, and no crystal's mean error was much over 10%, except in two compounds of Eu, whose values were 20 and 51% too high."}, "notes": ["The indices and the reflectance, at normal incidence, hold well below the gap and above the vibrations, and the polarisability is by Clausius and Mossotti's relation. A single permittivity is a mean over directions, and the single index and the reflectance follow from the mean electronic permittivity. The principal indices are listed lowest first, and the birefringence is their spread.", "Tensors have x along a and y in the plane of a and b, and a Born tensor is that of the atom at its site's listed position, with a row for each direction of the field. An element's sites are numbered in the structure's order.", "The structure's stability wasn't tested in HSE06.", "The remaining notes are on the crystal's structure and ground state.", "r²SCAN+U can choose the wrong magnetic order, or give one to a crystal that really has none.", "A U can give moments to a compound with one d electron that really has none, as it does the metal SrVO₃, and VO₂, whose ions really pair.", "With a U, an order of the d orbitals can distort a crystal far more than it really does."], "caution": "Some of these results are doubtful; see the notes after them.", "values": {"electronic_permittivity": 5.85, "refractive_index": 2.42, "principal_refractive_indices": [2.361, 2.448, 2.448], "birefringence": 0.087, "reflectance_below_the_gap": 0.172, "electronic_polarisability_Å3_per_formula_unit": 8.48, "electronic_permittivity_tensor": [[5.99, 0, 0], [0, 5.99, 0], [0, 0, 5.57]], "born_charges_e": [{"site": "Sr", "mean": 2.56, "tensor": [[2.58, 0, 0], [0, 2.58, 0], [0, 0, 2.51]]}, {"site": "V", "mean": 6.69, "tensor": [[6.97, 0.95, 0], [0.95, 6.97, 0], [0, 0, 6.12]]}, {"site": "O1", "mean": -2.92, "tensor": [[-1.83, 0, 0], [0, -1.83, 0], [0, 0, -5.12]]}, {"site": "O2", "mean": -3.16, "tensor": [[-3.86, -1.92, 0], [-1.92, -3.86, 0], [0, 0, -1.75]]}]}, "structure": {"cell": {"a": 5.403, "c": 7.871}, "sites": [["Sr", "4a", 0, 0, 0.25], ["V", "4d", 0, 0.5, 0], ["O", "4b", 0, 0.5, 0.25], ["O", "8h", 0.2416, 0.7416, 0]], "relaxed_in": "r²SCAN+U (U = 1 eV on V)", "starting_structure": "a calculated one from the Open Quantum Materials Database"}, "ground_state": {"method": "r²SCAN+U", "program": "dft", "energy_above_hull_meV_per_atom": 0, "magnetic_order": "antiferromagnetic"}, "notes_on_the_results": {"notes": ["Where the gap without exact exchange is narrow or closed, as it is here, HSE06's electronic permittivity can be far off.", "The remaining notes are on the crystal's structure and ground state.", "The crystal's relaxation began in space group R-3c with 10 atoms in the primitive cell, and didn't keep that symmetry, though it ended within 0.03 Å of some that it had lacked."]}, "run_times": {"this_property": ["HSE06 single point (20 atoms, 36 k-points, spin-polarised): 37 min on 16 vCPUs (Intel Xeon).", "HSE06 DFPT permittivity and Born charges with their ground state (20 atoms, 36 k-points, further k-points of its own for the field's response, spin-polarised): 47 min on 32 vCPUs (Intel Xeon).", "Together these used 35 vCPU-hours."]}}